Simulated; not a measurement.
{"formula": "Cu2NiF9", "space_group": "C2", "property": "band gap", "method": {"name": "HSE06, without phonons or spin–orbit coupling", "program": "dft", "known_error": "In our tests on 44 magnetic insulators of 3d metals, HSE06 missed the measured gap, mostly an edge of absorption, by 0.7 eV on average, and was usually too wide."}, "notes": ["Whether the gap is direct is judged in the zone of the magnetic cell, which is twice as large as the crystal's primitive cell and folds its bands.", "Excitations within a partly filled d shell can absorb light far below this gap.", "The remaining notes are on the crystal's structure and ground state.", "The crystal's structure is within 0.1 Å of space group P321.", "r²SCAN+U can choose the wrong magnetic order, or give one to a crystal that really has none.", "With a U, an order of the d orbitals can distort a crystal far more than it really does."], "caution": "The crystal's structure or ground state is in some doubt; see the notes after the results.", "values": {"band_gap_eV": 3.22, "gap_type": "indirect, but nearly direct", "least_direct_gap_eV": 3.25, "sizes_of_the_largest_moments_within_atomic_spheres_μB": {"Ni": 2.25, "Cu": 1.29}}, "structure": {"cell": {"a": 9.141, "b": 5.261, "c": 6.495, "beta": 90.28}, "sites": [["Cu", "4c", 0.1671, 0, 0.665], ["Ni", "2a", 0, 0.4992, 0], ["F", "2b", 0, 0.9777, 0.5], ["F", "4c", 0.0801, 0.2425, 0.8347], ["F", "4c", 0.0934, 0.7423, 0.8323], ["F", "4c", 0.1633, 0.5143, 0.1708], ["F", "4c", 0.2379, 0.2637, 0.5012]], "relaxed_in": "r²SCAN+U (U = 2.4 eV on Ni)", "starting_structure": "a calculated one, made by putting other elements into a structure from the Materials Project or the Crystallography Open Database and relaxing it with the learned potential PET-OMat"}, "ground_state": {"method": "r²SCAN+U", "program": "dft", "energy_above_hull_meV_per_atom": 58, "band_gap_eV": 1.48, "magnetic_order": "antiferromagnetic"}, "notes_on_the_results": {"notes": ["The remaining notes are on the crystal's structure and ground state.", "The crystal's relaxation began in space group P321 with 12 atoms in the primitive cell, and didn't keep that symmetry."]}, "run_times": {"this_property": ["HSE06 single point with band energies (24 atoms, 30 k-points, bands at 8 k-points, spin-polarised): 3.0 min on 16 vCPUs (AMD EPYC)."]}}